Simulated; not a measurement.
{"formula": "MgPtBi", "space_group": "F-43m", "property": "plasma frequency and Fermi velocity", "method": {"name": "r²SCAN", "program": "The DFT code and BoltzTraP2 26.3.1", "known_error": "In our tests on 28 metals, its plasma frequencies missed the measured ones by 13% in the median and were mostly too high, most of all in the magnets Fe and FeSn, at 1.7 and 2.6 times the measured."}, "notes": ["BoltzTraP2 interpolated the bands from 120 irreducible k-points. The sums over the Fermi surface are at 300 K, without spin–orbit coupling. The plasma frequency is Drude's, unscreened. All electrons are taken to have one mean free path λ, which isn't calculated. Correlations that make electrons heavier are left out."], "structure": {"cell": {"a": 6.465}, "sites": [["Mg", "4a", 0, 0, 0], ["Pt", "4c", 0.25, 0.25, 0.25], ["Bi", "4b", 0.5, 0.5, 0.5]], "relaxed_in": "r²SCAN", "starting_structure": "a calculated one, made by putting other elements into a structure from the Materials Project or the Crystallography Open Database and relaxing it with the learned potential PET-OMat"}, "values": {"plasma_frequency_eV": 5.95, "rms_fermi_velocity_1e5_m_per_s": 9.09, "resistivity_times_mean_free_path_1e-16_ohm_m2": 13.1}, "ground_state": {"method": "r²SCAN", "program": "dft", "energy_above_hull_meV_per_atom": 7, "magnetic_order": "none"}, "notes_on_the_results": {"notes": ["On their own k-mesh, these sums have 0.37 states per eV and atom at the Fermi level."]}, "run_times": {"this_property": ["r²SCAN single point with band energies, 3 runs (3 atoms, 9×9×9 k-mesh): from 7 s (bands at 47 k-points) to 9 s (bands at 320 k-points) on 4 vCPUs (AMD EPYC), summing to 25 s.", "BoltzTraP2, band interpolation and Boltzmann transport, 2 runs (3 atoms, 2 bands): 5 s (120 irreducible k-points) and 6 s (47 irreducible k-points) on 4 vCPUs (AMD EPYC).", "Together these used 2.4 vCPU-minutes."]}}